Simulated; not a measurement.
{"series": "Selective deposition: Si₂H₆ [disilane], with no inhibitor, on two surfaces. The first is each member in turn, and the second is amorphous SiO₂ with 4.1 OH per nm²", "what_changes": "the first surface", "about": "These values are gathered from the members' own records, and the series may have further members that aren't given here. A pair of members is compared in the methods that have both. The methods disagree on it if two put it in opposite orders, each by more than any stated margin, and it's otherwise too close to tell if one is within that margin. Signs are counted likewise. A percentage is null where the mean size is within the margin. Agreement between methods doesn't show that they're right.", "quantities": [{"quantity": "log₁₀ of the precursor's uptake on the first surface over that on the second, at 250 °C", "methods_and_checks": ["Plane-wave PAW DFT, on periodic slabs. Learned potentials quenched any glass and proposed the poses and paths, and r²SCAN+rVV10 refined the lowest, so it gives the structures, bond lengths and charges. The other functionals' energies are single points on those structures, with hybrids only where the slab has a gap. A lower pose or path may exist, and only a few sorts of first reaction were searched. Rates are by transition-state theory, with the precursor at 10 Pa, and some vibrations only estimated. They can't exceed the collisions, so methods that reach that limit agree whatever their barriers. The precursor's uptake is how often an empty site gains it for at least a second. Where the bound molecule stays that long, every collision is assumed to count, less any that a calculated saddle before that state turns back. Otherwise it's the collisions times the chance of its likeliest reaction that leaves its central atom there. It has a range where a product can fall back or carry that atom off, or where the whole molecule, if it ignored its neighbours, would fill most sites but leaves within a second, as the further step that uses that state up takes a second or no time. Where r²SCAN+rVV10 has a by-product leave within that second, its calculated exit is the further step, and gives no range. A method that gives a member such a range has no value for it, so the tallies leave it out, and can overstate the agreement. An H that splits off on a metal is assumed not to return. rev-vdW-DF2 and optB88-vdW are close kin, so their agreement shows little. A star marks what is bound to the surface, and ·H a molecule or ligand that has taken up a hydrogen. This method's transition states missed our check against measurements: r²SCAN+rVV10 put 18 of 19, mostly of small molecules on silicon and metals, lower against the gas than experiments do, and was off by 0.38 eV on average (76% of their mean size, or 3.7 decades in a rate at 250 °C), and rev-vdW-DF2 by 0.30 eV (59%). A second check judged r²SCAN+rVV10's mean errors by pass marks that we fixed beforehand. Its measurements are mostly of small molecules, and its desorptions mostly of weakly bound ones, near 200 K. The 55 free-energy barriers to desorption from metals were 22% off, mostly too high, which passes, but is no better than guessing one value for all (rev-vdW-DF2 was 30% off, mostly too low, and misses). Without Au and Ag r²SCAN+rVV10's error is 32%, which would miss. The 31 on bare oxides and graphite were 18% off, which passes (rev-vdW-DF2 was 29% off, and misses). The 20 prefactors of desorption were 1.5 decades off, mostly too high, which only just passes, but is no better than guessing one value for all. The 16 free-energy barriers to a first reaction on metals were 26% off, mostly too low, which misses (rev-vdW-DF2 was 26% off, mostly too low, and misses). The 14 free-energy barriers to a layer's decomposition on metals were 51% off, mostly too high, which misses, and is no better than guessing one value for all (rev-vdW-DF2 was 50% off, and misses). The worst was four times too high, in a perfect layer that left its fragments no free site, and 3 more layers gave no value. The 10 chances that a precursor reacts at a collision were 4.2 decades off, too high in 8, which misses, and is no better than guessing one value for all (rev-vdW-DF2 was 4.0 decades off, too high in 8, and misses). About half of those references are our estimates from the dose that saturates a face, whereas the calculation is for its best site. The 12 chances that H₂ or CH₄ reacts at a collision with a metal were 1.6 decades off, too high in 12, which passes (rev-vdW-DF2 was 1.0 decades off, too high in 10, and passes). The 43 full layers' densities were 27% off, which misses. On metals the outcome was right for 42 of 43 molecules that react on heating, and 18 of 27 that leave whole, which misses. Another 5 of its slowest cases hadn't ended. No rate was checked for a precursor of Mo, Ru or Hf, on a native oxide, or for any precursor on a layer. Such calculations failed our test of whether they predict a measured selectivity. A kinetic rule, which we fixed beforehand, turned their energies into a call of growth on one surface, on the other, or with no selectivity. It was right for 22 of 50 published cases (44%), where always saying “no selectivity” is right for 25. Of the 25 selective cases it got 6 and had 3 backwards, and it called 9 of the other 25 selective. Where all the functionals agreed it was right for 19 of 38. On 24 further cases it got 11, as does that same guess. This tests the slabs, the energies and that rule together, and says nothing of any one energy's accuracy. The simpler comparisons of rates that are given here weren't tested themselves, and neither they nor the methods' agreement should be read as a forecast of whether or where a film grows. Each surface is one small, ideal patch, which is taken to stay as it is. A rate is that of the most reactive site that was found, however scarce, so a face with few such sites can seem as reactive as one with many. Steps, grain boundaries, dirt, later reactions, the precursor's decomposition in the gas and the growth of nuclei are left out, so a ratio of first steps' rates isn't a film's selectivity."], "members": [{"member": "Ge(100)-(2×1), with one H on each dimer atom", "note": "By r²SCAN+rVV10, on H-terminated Ge the precursor is taken up by reacting (Ge–H* + Si₂H₆ → Ge–SiH₂(SiH₃)* + H₂), at under 10^-10 s⁻¹. On H-terminated Ge every H is taken to stay, but some may leave as H₂ at this temperature, and the uptake at the freed atoms, which is left out, could be far faster and so overturn any lead of the other face's. On SiO₂ the precursor is taken up by reacting (O–H* + Si₂H₆ → O–SiH₂(SiH₃)* + H₂), at about 10^-10 s⁻¹. Its calculated uptake is at least tenfold faster on SiO₂ by r²SCAN+rVV10, optB88-vdW, HSE06-D3(BJ) and ωB97M-V, but within tenfold on the two by rev-vdW-DF2. It's under 10^-4 s⁻¹ on both by all 5 methods. Our H-terminated Ge(100) is taken to keep all its H, but a dimer's loss of H₂ costs only 1.3 eV on average in r²SCAN+rVV10. So a hot face has some bare dimers, whose reactions are left out, and can outweigh those that are given.", "r²SCAN+rVV10": -3.1, "rev-vdW-DF2": -0.4, "optB88-vdW": -1.0, "HSE06-D3(BJ)": -2.2, "ωB97M-V": -4.2}, {"member": "Si(100)-(2×1), with one Cl on each dimer atom", "note": "By r²SCAN+rVV10, on Cl-terminated Si the precursor is taken up by reacting (Si₂H₆ → SiH₂(SiH₃)* + H*, opening one of the face's Si–Si bonds), at under 10^-10 s⁻¹. On Cl-terminated Si part of that reaction's way has no calculated top, so the rate may be too high. On Cl-terminated Si a reaction whose path wasn't found could be faster. On SiO₂ the precursor is taken up by reacting (O–H* + Si₂H₆ → O–SiH₂(SiH₃)* + H₂), at about 10^-10 s⁻¹. Its calculated uptake is at least tenfold faster on SiO₂ by r²SCAN+rVV10, rev-vdW-DF2, optB88-vdW and HSE06-D3(BJ), but left undecided between the two by ωB97M-V. It's under 10^-4 s⁻¹ on both by all 5 methods. Its binding on Cl-terminated Si has these doubts. The search for poses also met a reacted state (Si₂H₆ → SiH₃* + SiH₃(Cl)*, with what it took from the face in brackets) at about -0.5 eV in r²SCAN+rVV10, below the bound molecule and every product on the surface that is given. No path to it is given, so the molecule may be held more firmly than these values and rates suggest. Its reaction on Cl-terminated Si has these doubts. A stretch of its way has no located saddle, and a higher one may lie there. "}, {"member": "Si(100)-(2×1), with one H on each dimer atom", "note": "By r²SCAN+rVV10, on H-terminated Si the precursor is taken up by reacting (Si–H* + Si₂H₆ → Si–SiH₃* + SiH₄ (one of its paths)), at under 10^-10 s⁻¹. On SiO₂ the precursor is taken up by reacting (O–H* + Si₂H₆ → O–SiH₂(SiH₃)* + H₂), at about 10^-10 s⁻¹. Its calculated uptake is at least tenfold faster on SiO₂ by all 5 methods. It's under 10^-4 s⁻¹ on both by all 5 methods. Our H-terminated Si(100) is taken to keep all its H, but a dimer's loss of H₂ costs only 2.2 eV on average in r²SCAN+rVV10. So a hot face has some bare dimers, whose reactions are left out, and can outweigh those that are given.", "r²SCAN+rVV10": -7.1, "rev-vdW-DF2": -6.7, "optB88-vdW": -7.4, "HSE06-D3(BJ)": -6.2, "ωB97M-V": -5.7}, {"member": "Si(110), with one H on each top Si atom", "note": "By r²SCAN+rVV10, on H-terminated Si(110) the precursor is taken up by reacting (Si–H* + Si₂H₆ → Si–SiH₃* + SiH₄ (one of its paths)), at under 10^-10 s⁻¹. On SiO₂ the precursor is taken up by reacting (O–H* + Si₂H₆ → O–SiH₂(SiH₃)* + H₂), at about 10^-10 s⁻¹. Its calculated uptake is at least tenfold faster on SiO₂ by all 5 methods. It's under 10^-4 s⁻¹ on both by all 5 methods.", "r²SCAN+rVV10": -10.2, "rev-vdW-DF2": -9.8, "optB88-vdW": -11.5, "HSE06-D3(BJ)": -9.1, "ωB97M-V": -10.7}, {"member": "Si₀.₅Ge₀.₅(100)-(2×1), with one Cl on each dimer atom", "note": "By r²SCAN+rVV10, on Cl-terminated SiGe the precursor is taken up by reacting (Cl* + Si₂H₆ → SiH₃* + SiH₃Cl), at under 10^-10 s⁻¹. On Cl-terminated SiGe a reaction whose path wasn't found could be faster. On SiO₂ the precursor is taken up by reacting (O–H* + Si₂H₆ → O–SiH₂(SiH₃)* + H₂), at about 10^-10 s⁻¹. Its calculated uptake is at least tenfold faster on SiO₂ by r²SCAN+rVV10, rev-vdW-DF2, optB88-vdW and HSE06-D3(BJ), but left undecided between the two by ωB97M-V. It's under 10^-4 s⁻¹ on both by all 5 methods. Its binding on Cl-terminated SiGe has these doubts. The search for poses also met a reacted state (Si₂H₆ → SiH₃* + SiH₃(Cl)*, with what it took from the face in brackets) at about -0.8 eV in r²SCAN+rVV10, below the bound molecule and every product on the surface that is given. No path to it is given, so the molecule may be held more firmly than these values and rates suggest."}, {"member": "Si₀.₅Ge₀.₅(100)-(2×1), with one H on each dimer atom", "note": "By r²SCAN+rVV10, on H-terminated SiGe the precursor is taken up by reacting (Si₂H₆ → SiH₂(SiH₃)* + H*, opening one of the face's Si–Ge bonds), at under 10^-10 s⁻¹. On H-terminated SiGe every H is taken to stay, but some may leave as H₂ at this temperature, and the uptake at the freed atoms, which is left out, could be far faster and so overturn any lead of the other face's. On SiO₂ the precursor is taken up by reacting (O–H* + Si₂H₆ → O–SiH₂(SiH₃)* + H₂), at about 10^-10 s⁻¹. Its calculated uptake is at least tenfold faster on SiO₂ by all 5 methods. It's under 10^-4 s⁻¹ on both by all 5 methods. Our H-terminated SiGe(100) is taken to keep all its H, but a dimer's loss of H₂ costs only 1.7 eV on average in r²SCAN+rVV10. So a hot face has some bare dimers, whose reactions are left out, and can outweigh those that are given.", "r²SCAN+rVV10": -5.6, "rev-vdW-DF2": -3.7, "optB88-vdW": -4.5, "HSE06-D3(BJ)": -3.8, "ωB97M-V": -3.7}, {"member": "bare Si(100), with buckled dimers (p(2×2))", "note": "By r²SCAN+rVV10, on bare Si the precursor is taken up by reacting (Si₂H₆ → SiH₂(SiH₃)* + H*), at about 10^4 s⁻¹. On SiO₂ the precursor is taken up by reacting (O–H* + Si₂H₆ → O–SiH₂(SiH₃)* + H₂), at about 10^-10 s⁻¹. Its calculated uptake is at least tenfold faster on bare Si by all 4 methods. Its binding on bare Si has these doubts. Scissions were searched for within a row of dimers. One across the trough between two rows is given only if a pose fell that way, and its top might be lower, as one molecule's was by 0.25 eV. Its reaction on bare Si has these doubts. ", "r²SCAN+rVV10": 14.0, "rev-vdW-DF2": 13.3, "optB88-vdW": 12.1, "HSE06-D3(BJ)": 13.8}, {"member": "bare Si₀.₅Ge₀.₅(100), with buckled dimers (p(2×2))", "note": "By r²SCAN+rVV10, on bare SiGe the precursor is taken up by reacting (Si₂H₆ → SiH₂(SiH₃)* + H*), at about 10^4 s⁻¹. On SiO₂ the precursor is taken up by reacting (O–H* + Si₂H₆ → O–SiH₂(SiH₃)* + H₂), at about 10^-10 s⁻¹. Its calculated uptake is at least tenfold faster on bare SiGe by all 4 methods. Its binding on bare SiGe has these doubts. Scissions were searched for within a row of dimers. One across the trough between two rows is given only if a pose fell that way, and its top might be lower, as one molecule's was by 0.25 eV.", "r²SCAN+rVV10": 13.5, "rev-vdW-DF2": 11.4, "optB88-vdW": 10.4, "HSE06-D3(BJ)": 13.5}]}, {"quantity": "the precursor's binding energy on the first clean surface less that on the second, in eV, which is negative where the first binds it more strongly", "methods_and_checks": ["Plane-wave PAW DFT, on periodic slabs. Learned potentials quenched any glass and proposed the poses and paths, and r²SCAN+rVV10 refined the lowest, so it gives the structures, bond lengths and charges. The other functionals' energies are single points on those structures, with hybrids only where the slab has a gap. A lower pose or path may exist, and only a few sorts of first reaction were searched. This method's transition states missed our check against measurements: r²SCAN+rVV10 put 18 of 19, mostly of small molecules on silicon and metals, lower against the gas than experiments do, and was off by 0.38 eV on average (76% of their mean size, or 3.7 decades in a rate at 250 °C), and rev-vdW-DF2 by 0.30 eV (59%). A second check judged r²SCAN+rVV10's mean errors by pass marks that we fixed beforehand. Its measurements are mostly of small molecules, and its desorptions mostly of weakly bound ones, near 200 K. The 55 free-energy barriers to desorption from metals were 22% off, mostly too high, which passes, but is no better than guessing one value for all (rev-vdW-DF2 was 30% off, mostly too low, and misses). Without Au and Ag r²SCAN+rVV10's error is 32%, which would miss. The 31 on bare oxides and graphite were 18% off, which passes (rev-vdW-DF2 was 29% off, and misses). The 20 prefactors of desorption were 1.5 decades off, mostly too high, which only just passes, but is no better than guessing one value for all. The 16 free-energy barriers to a first reaction on metals were 26% off, mostly too low, which misses (rev-vdW-DF2 was 26% off, mostly too low, and misses). The 14 free-energy barriers to a layer's decomposition on metals were 51% off, mostly too high, which misses, and is no better than guessing one value for all (rev-vdW-DF2 was 50% off, and misses). The worst was four times too high, in a perfect layer that left its fragments no free site, and 3 more layers gave no value. The 10 chances that a precursor reacts at a collision were 4.2 decades off, too high in 8, which misses, and is no better than guessing one value for all (rev-vdW-DF2 was 4.0 decades off, too high in 8, and misses). About half of those references are our estimates from the dose that saturates a face, whereas the calculation is for its best site. The 12 chances that H₂ or CH₄ reacts at a collision with a metal were 1.6 decades off, too high in 12, which passes (rev-vdW-DF2 was 1.0 decades off, too high in 10, and passes). The 43 full layers' densities were 27% off, which misses. On metals the outcome was right for 42 of 43 molecules that react on heating, and 18 of 27 that leave whole, which misses. Another 5 of its slowest cases hadn't ended. No rate was checked for a precursor of Mo, Ru or Hf, on a native oxide, or for any precursor on a layer. These are calculated steps on ideal slabs, and no forecast of whether or where a film grows, even where the methods agree. A rule that we built on such steps called 22 of 50 published cases of selective deposition rightly (44%), where always saying “no selectivity” gets 25."], "members": [{"member": "Ge(100)-(2×1), with one H on each dimer atom", "note": "Our H-terminated Ge(100) is taken to keep all its H, but a dimer's loss of H₂ costs only 1.3 eV on average in r²SCAN+rVV10. So a hot face has some bare dimers, whose reactions are left out, and can outweigh those that are given.", "r²SCAN+rVV10": 0.14, "rev-vdW-DF2": 0.17, "optB88-vdW": 0.25, "HSE06-D3(BJ)": 0.1, "ωB97M-V": 0.05}, {"member": "Si(100)-(2×1), with one Cl on each dimer atom", "note": "Its binding on Cl-terminated Si has these doubts. The search for poses also met a reacted state (Si₂H₆ → SiH₃* + SiH₃(Cl)*, with what it took from the face in brackets) at about -0.5 eV in r²SCAN+rVV10, below the bound molecule and every product on the surface that is given. No path to it is given, so the molecule may be held more firmly than these values and rates suggest.", "r²SCAN+rVV10": 0.28, "rev-vdW-DF2": 0.29, "optB88-vdW": 0.38, "HSE06-D3(BJ)": 0.36, "ωB97M-V": 0.29}, {"member": "Si(100)-(2×1), with one H on each dimer atom", "note": "Our H-terminated Si(100) is taken to keep all its H, but a dimer's loss of H₂ costs only 2.2 eV on average in r²SCAN+rVV10. So a hot face has some bare dimers, whose reactions are left out, and can outweigh those that are given.", "r²SCAN+rVV10": 0.17, "rev-vdW-DF2": 0.16, "optB88-vdW": 0.25, "HSE06-D3(BJ)": 0.13, "ωB97M-V": 0.07}, {"member": "Si(110), with one H on each top Si atom", "r²SCAN+rVV10": 0.28, "rev-vdW-DF2": 0.26, "optB88-vdW": 0.37, "HSE06-D3(BJ)": 0.32, "ωB97M-V": 0.26}, {"member": "Si₀.₅Ge₀.₅(100)-(2×1), with one Cl on each dimer atom", "note": "Its binding on Cl-terminated SiGe has these doubts. The search for poses also met a reacted state (Si₂H₆ → SiH₃* + SiH₃(Cl)*, with what it took from the face in brackets) at about -0.8 eV in r²SCAN+rVV10, below the bound molecule and every product on the surface that is given. No path to it is given, so the molecule may be held more firmly than these values and rates suggest.", "r²SCAN+rVV10": 0.27, "rev-vdW-DF2": 0.29, "optB88-vdW": 0.38, "HSE06-D3(BJ)": 0.35, "ωB97M-V": 0.28}, {"member": "Si₀.₅Ge₀.₅(100)-(2×1), with one H on each dimer atom", "note": "Our H-terminated SiGe(100) is taken to keep all its H, but a dimer's loss of H₂ costs only 1.7 eV on average in r²SCAN+rVV10. So a hot face has some bare dimers, whose reactions are left out, and can outweigh those that are given.", "r²SCAN+rVV10": 0.15, "rev-vdW-DF2": 0.16, "optB88-vdW": 0.25, "HSE06-D3(BJ)": 0.11, "ωB97M-V": 0.06}, {"member": "bare Si(100), with buckled dimers (p(2×2))", "note": "Its binding on bare Si has these doubts. Scissions were searched for within a row of dimers. One across the trough between two rows is given only if a pose fell that way, and its top might be lower, as one molecule's was by 0.25 eV.", "r²SCAN+rVV10": -0.12, "rev-vdW-DF2": -0.09, "optB88-vdW": 0.03, "HSE06-D3(BJ)": -0.18}, {"member": "bare Si₀.₅Ge₀.₅(100), with buckled dimers (p(2×2))", "note": "Its binding on bare SiGe has these doubts. Scissions were searched for within a row of dimers. One across the trough between two rows is given only if a pose fell that way, and its top might be lower, as one molecule's was by 0.25 eV.", "r²SCAN+rVV10": -0.12, "rev-vdW-DF2": -0.02, "optB88-vdW": 0.1, "HSE06-D3(BJ)": -0.16}]}]}